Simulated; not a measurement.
{"formula": "CsTlTcF6", "space_group": "P4_2nm", "property": "magnetic ground state among collinear orders", "method": {"name": "r²SCAN", "program": "dft", "known_error": "On insulators without a U in our tests, it told rightly whether a magnet has a net moment or is an antiferromagnet in 124 of 135, missed measured ordered moments by 0.4 μB on average, and gave an order to 9 of 22 that really have none. Its competing phases and elements may have used any of our builds. Put on one zero, their energies agreed within 0.13 meV per atom in nine of ten, but about one magnetic run in fifty ended in another state."}, "notes": ["The moments are spins alone, and a site's is that within a sphere whose radius is about 0.4 of its atom's shortest bond. That holds only a third to three quarters of a 4d or 5d ion's spin.", "A label such as F1 counts that element's sites, in the structure's order.", "The values with spin–orbit coupling rest on a further run, with no atom moved and the spins started along c. All the others leave it out."], "caution": "Some of these results are doubtful; see the notes after them.", "values": {"magnetic_order": "ferromagnetic", "kind_of_order_is_decided_in_this_method": false, "net_moment_μB_per_formula_unit": 3.0, "magnetisation_T": 0.18, "site_moments_μB": {"Tc": 1.73, "F1": 0.07, "F2": 0.06, "F3": 0.07}, "with_spin_orbit": {"sizes_of_spin_moments_μB": {"Tc": 1.73}, "net_spin_moment_μB_per_formula_unit": 2.99}, "without_it_on_the_same_k_points": {"sizes_of_spin_moments_μB": {"Tc": 1.73}, "net_spin_moment_μB_per_formula_unit": 3.0}, "list_of_orders": [{"order": "spins opposed in all of the Tc–Tc pairs at 5.76 Å and half at 7.26 Å", "energy_meV_per_magnetic_atom": -0.1}, {"order": "parallel spins", "energy_meV_per_magnetic_atom": 0}, {"order": "spins opposed in none of the Tc–Tc pairs at 5.76 Å and half at 7.26 Å", "energy_meV_per_magnetic_atom": 0.0}, {"order": "spins opposed in half of the Tc–Tc pairs at 5.76 Å and half at 7.26 Å", "energy_meV_per_magnetic_atom": 0.0}]}, "structure": {"cell": {"a": 5.761, "c": 12.02}, "sites": [["Cs", "2a", 0, 0, 0], ["Tl", "2a", 0, 0, 0.3252], ["Tc", "2a", 0, 0, 0.667], ["F", "4c", 0.1602, 0.1602, 0.5477], ["F", "4c", 0.1699, 0.1699, 0.7818], ["F", "4c", 0.2611, 0.2611, 0.1713]], "relaxed_in": "r²SCAN", "starting_structure": "a calculated one from the Alexandria database"}, "ground_state": {"method": "r²SCAN", "program": "dft", "energy_above_hull_meV_per_atom": 59}, "notes_on_the_results": {"notes": ["By their coarse meshes of k-points, the list's energies can be several meV off.", "The lowest orders that were compared lie within 1 meV per magnetic atom of each other, so in this method the crystal would order only below about 10 K, if at all, unless other pairs of spins couple more strongly.", "The magnetic order is undecided, since the lowest states are too close to rank with confidence. One of them has opposed spins and no net moment, and the values are for another.", "This is the lowest state found from eight collinear starts. The list's distances and energies, per Tc, are from rougher runs with fewer k-points, on the structure relaxed from parallel spins. The differences below zero are too small for those runs to tell, and the lowest had no final run. The gap depends on the order: in r²SCAN and on the same k-points, another state, with opposed spins and no net moment, has a gap that is 0.05 eV wider. The list leaves out further states, from 0.0 up.", "Without a U, the gap in r²SCAN of a compound with moments on an open d shell can be several times too narrow."]}}